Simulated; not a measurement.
{"film": "amorphous In–Al–Zn oxide (In:Al:Zn = 3:1:2)", "defect": "one added H", "series": "Added H atoms in amorphous In–Al–Zn oxide (In:Al:Zn = 3:1:2), from site to site", "method": "Plane-wave PAW DFT in our DFT code, at the one k-point (¼, ¼, ¼) and at the film's own fixed lattice. r²SCAN found the structures, with the middle of a smooth cutoff at 330 eV in the searches and then at 540 eV. HSE06, DD-PBE0 and HISS are single points at those structures, at 510 eV. DD-PBE0 has 1/ε∞ = 0.274 of exact exchange, by the film's calculated ε∞, and HISS is a double range-separated hybrid. An even number of electrons was relaxed without spin, and then tested for a lower magnetic state in r²SCAN, but in the hybrids only at saddles with a narrow gap. \"HSE06, relaxed\" is no single point, but has each structure converged again in HSE06. At each charge DFT relaxed starting structures about the site, and for a full shell that stayed there a learned potential proposed more. The lowest form at the site was taken, which needn't be the lowest in the cell. Where hops were searched, it then settled, step by step, into any lower minimum that it reaches with its electrons kept, either over less than 0.2 eV or, if that minimum is no hop away, by a way no higher than its lowest hop. Values are for the settled form unless they say otherwise. H was searched throughout one sphere, of radius 3.5 Å about an O, so its forms lie at different places. At +1 it's a hydroxyl. At −1 it was searched as H⁻ on metal, and separately as a hydroxyl beside two electrons that metals trap within 4.2 Å of the H, and a level takes the lower of those in each method unless it says otherwise. That second search mostly began by drawing two metals together as the O between them made way, or by making room for a lone pair on any Sn, Sb or Ge. It had no learned potential, hops or settling, so how fast its form arises is unknown, and charge 0 wasn't started from it. A hop moves an O or H by over 1.5 Å to another site, or changes what an H is bonded to. It keeps any trapped electrons at every minimum and saddle on its way, and in r²SCAN has a barrier back of at least 0.15 eV. Its barrier is r²SCAN's highest saddle over the start, with no zero-point energy or correction for images. Where it has several, those within 0.1 eV of that one were tested too, and some lower ones, as where its prefactor is large. Its rate adds the waiting time over any of them that lengthens the wait by a quarter or more in some method. An untested one may still be the slowest. A rate is along that one way, and counts no time in any minimum but the start. A hop's end may fall further. A single hop may be undone, so these aren't the activation energies of diffusion. Climbing-image nudged elastic bands (NEBs) ran towards the likeliest neighbouring minima. A saddle was sought at each hump, and any that converged was relaxed down both sides, until saddles, or NEBs with no hump, joined the two ends, or a few rounds had run. The lowest hops found are given, with each sort of end in turn. Rates are from harmonic transition-state theory with quantum modes and no thermal expansion, times Skodje and Truhlar's tunnelling factor for a parabolic barrier. A prefactor is one saddle's rate divided by exp(−barrier/kT), so it includes the zero-point energy, which the barrier leaves out. Every method's rate has r²SCAN's prefactor, in which any other mode within 15 cm⁻¹ of zero counts as 15. The modes are the whole cell's, at the lower cutoff. Structures and charges are r²SCAN's. A metal counts as bonded to O and to H within 2.65 and 2.45 Å for In, 2.35 and 2.2 Å for Al and 2.5 and 2.25 Å for Zn. A bond to O is broken or made if it passes that by 0.15 Å on both sides. Coordinates are in Å from the O, the vacant site, the H or the middle of two H.", "film's_making": "The film is modelled by 6 cubic and periodic cells of 154 atoms, with no surface and no hydrogen of their own. They're fully oxidised (In at +3, Al at +3, Zn at +2), so no cation dopes them, and they have no carriers. A learned potential cooled each from a melt, at 30 K/ps from 1,900 to 700 K, at no pressure. Its cations began mixed at random, and cells so small can't show whether they would separate. r²SCAN relaxed the cells to zero pressure, though a cube keeps a shear stress, mostly of 1 to 2 GPa, and aged them: it put a vacancy (neutral, and +2) or a proton at each O, or a hydride beside each metal atom, relaxed, undid that and relaxed again, and kept forms that were over 0.04 eV lower with no O–O or metal–metal bond. A wider search can still find lower ones. A sputtered or ALD film isn't made so, and its structure may differ.", "known_errors": "A random sample of defects was repeated, across some tens of amorphous oxides of In or Sn with various other cations. At the same structures, 55 r²SCAN barriers differed in VASP by 0.04 eV (root mean square; 5% of their mean). Against the RPA at the same structures, 227 barriers differed by 14% of their mean in r²SCAN, 8% in HSE06, 7% in DD-PBE0 and 18% in HISS (root mean squares). On average r²SCAN's were 7% lower, and HISS's 7% higher. The following tests are of the same methods in amorphous In–Ga–Zn oxides, and not in this film. At 34 sites r²SCAN's search was repeated with twice the effort and another seed. Of their 50 lowest barriers, 37 stayed within 0.05 eV. The rest moved by a median of 24%, and three several-fold, mostly as the defect began in another form. At the full cutoff and with opposite finite differences, 12 hops' r²SCAN prefactors moved by 0.08 of a decade (root mean square; 20%), but the harmonic approximation itself wasn't tested. Converged again in cells eight times as large, in r²SCAN at the lower cutoff, 61 barriers moved by 0.10 eV (root mean square; 12% of their mean), and most where the defect rearranges the film widely. Nine more had saddles whose filled level lay over r²SCAN's conduction edge or within 0.3 eV of it, and at least four of those ionised. Even with their electrons kept at the defect, the nine fell by 25% on average (17% in HSE06 at those structures), and two by over 75%. ", "lab_check": "Nothing that this method gives for defects in this film has been checked against measurements. Against six measured amorphous oxides with Sn or Mg, HSE06's gaps were on average 31% too narrow, and HISS's and DD-PBE0's 12 and 15% off (root mean squares). What follows is of the same method in oxides of In, Ga and Zn alone. We found no measurement of single hops in a film, or of H⁻'s, so only H⁺'s long-range diffusion was tested. For H⁺ in crystalline In₂O₃, HSE06's diffusivity at 450 °C was 6 times the measured one, within our bar of 30 times, but its activation energy was 44% (0.21 eV) too high, which misses our bar of 25%. In amorphous InGaZnO₄, HSE06's diffusivity (a geometric mean of eight cells) was off from four measured ones by a factor of 12 (from the logarithms' root mean square), within the bar of 30, being about 12 times too low at 100 °C and 19 times too high at 400. Its activation energy was 54% (0.44 eV) over the slope through those four, which misses the bar of 25%, and the other methods' were 46 to 68% over. The search was widened after the first comparison, in which HSE06 had a factor of 14 and 61%. The four are from one study, by way of a later paper's figure, of films rich in H whose ratio we took to be 1:1:1, and don't lie on one line: deuterium's slope up to 200 °C is 0.89 eV, and H's from 300 °C is 1.29. In crystalline ZnO, where we set no bar as measured slopes disagree, HSE06's diffusivity at 300 °C was about 85 times two measured ones, which traps may lower. Models of films' anneals and transistors' drift that were built on like calculations have missed their tests against measurements.", "cell": {"atoms": "In33 Al11 Zn22 O88", "side_Å": 12.41, "film's_density_g/cm³": 5.88}, "site": "cell 6, site 90, an O that was chosen at random, apart from its cell's others", "charges": [{"charge": "+1", "start": {"hydrogen_is": "a hydroxyl", "hydrogen": [{"nearest_O_Å": 0.995, "next_O_Å": 1.73, "between_those_O_Å": 2.7, "nearest_O's_metals": "Zn at 2.04 Å (4 O), In at 2.22 Å (7 O), In at 2.34 Å (6 O)", "Bader_charge_e": 0.6}]}, "search": "35 relaxations at neighbouring places, 52 NEBs and 65 saddles", "hops": [{"hop": "the proton moves to another O", "saddles_on_the_way": 4, "H_moves_Å": [1.95], "film's_change": {"furthest_move": "O by 1.12 Å", "move_over_0.5_Å": "8 O, 3 Zn and 3 In", "bonds_broken": "5 In–O and 3 Zn–O", "bonds_made": "1 In–O and 6 Zn–O"}, "saddle": {"its_unstable_mode_moves_most": "H", "hydrogen": [{"nearest_O_Å": 1.204, "next_O_Å": 1.22, "between_those_O_Å": 2.38, "nearest_O's_metals": "Zn at 1.90 Å (4 O), In at 2.09 Å (5 O), In at 2.37 Å (6 O)", "Bader_charge_e": 0.6}], "atoms_within_3.5_Å_of_the_moving_H_xyz": "H 0.00 0.00 0.00; O -1.15 -0.34 -0.11; O 1.20 0.00 -0.19; In 0.35 -1.47 -1.54; In -1.51 -0.50 1.94; O 0.64 -0.91 2.26; In 1.21 1.78 -1.38; O -0.92 1.61 2.13; Zn -2.28 -0.26 -1.63; In 1.20 1.22 2.30; O 0.47 0.22 -2.83; Zn 2.57 -0.88 0.98; O -0.80 2.59 -1.00; O 1.49 2.67 0.71; Zn -2.14 2.26 0.48; O 0.09 -3.38 -0.69", "imaginary_wavenumber_cm⁻¹": 781}, "end": {"hydrogen_is": "a hydroxyl", "hydrogen": [{"nearest_O_Å": 1.016, "next_O_Å": 1.56, "between_those_O_Å": 2.54, "nearest_O's_metals": "Zn at 2.06 Å (5 O), In at 2.10 Å (5 O), In at 2.19 Å (6 O)", "Bader_charge_e": 0.62}]}, "end_over_the_start_eV": {"r²SCAN": 0.21, "HSE06": 0.08, "DD-PBE0": 0.08, "HISS": 0.13, "HSE06, relaxed": 0.06}, "barrier_eV": {"r²SCAN": 0.5, "HSE06": 0.43, "DD-PBE0": 0.44, "HISS": 0.48, "HSE06, relaxed": 0.42}, "barrier's_range_across_methods": {"eV": 0.08, "percent_of_their_mean": 18}, "zero-point_change_eV": -0.14, "other_saddles_that_slow_it": [{"over_r²SCAN's_highest_eV": {"r²SCAN": -0.13, "HSE06": -0.06, "DD-PBE0": -0.07, "HISS": -0.12}, "imaginary_wavenumber_cm⁻¹": 54, "zero-point_change_eV": -0.01, "prefactor_THz": {"100 °C": 33.0, "250 °C": 35.0, "400 °C": 36.0}}, {"over_r²SCAN's_highest_eV": {"r²SCAN": -0.31, "HSE06": -0.21, "DD-PBE0": -0.2, "HISS": -0.2}, "imaginary_wavenumber_cm⁻¹": 765, "zero-point_change_eV": -0.12, "prefactor_THz": {"100 °C": 260.0, "250 °C": 100.0, "400 °C": 64.0}}], "rates": {"100 °C": {"prefactor_THz": 2700.0, "log10_of_the_rate_per_second": {"r²SCAN": 8.2, "HSE06": 8.5, "DD-PBE0": 8.5, "HISS": 8.4, "HSE06, relaxed": 8.6}, "range_in_decades": 0.4, "H's_rate_over_D's": 1.7}, "250 °C": {"prefactor_THz": 1100.0, "log10_of_the_rate_per_second": {"r²SCAN": 9.7, "HSE06": 9.9, "DD-PBE0": 9.9, "HISS": 9.9, "HSE06, relaxed": 10.0}, "range_in_decades": 0.3, "H's_rate_over_D's": 1.4}, "400 °C": {"prefactor_THz": 680.0, "log10_of_the_rate_per_second": {"r²SCAN": 10.6, "HSE06": 10.7, "DD-PBE0": 10.7, "HISS": 10.7, "HSE06, relaxed": 10.8}, "range_in_decades": 0.2, "H's_rate_over_D's": 1.3}}, "notes": ["Its rates, and H's over D's (in r²SCAN), count the other saddles given too, while the barrier and the prefactor beside them are those of r²SCAN's highest alone. A height over it is from single points at both saddles, as the search left them, with spin tested only at a narrow gap. Relaxed HSE06 takes HSE06's."]}, {"hop": "the proton moves to another O", "saddles_on_the_way": 1, "H_moves_Å": [1.53], "film's_change": {"furthest_move": "In by 0.52 Å", "move_over_0.5_Å": "1 In", "bonds_broken": "1 In–O", "bonds_made": "1 In–O"}, "saddle": {"its_unstable_mode_moves_most": "H", "hydrogen": [{"nearest_O_Å": 1.209, "next_O_Å": 1.25, "between_those_O_Å": 2.43, "nearest_O's_metals": "In at 2.20 Å (6 O), In at 2.26 Å (6 O), Zn at 2.32 Å (5 O), In at 2.42 Å (7 O)", "Bader_charge_e": 0.59}], "atoms_within_3.5_Å_of_the_moving_H_xyz": "H 0.00 0.00 0.00; O 0.64 -0.82 -0.62; O -0.30 1.02 0.66; In 1.98 0.71 0.71; O -2.01 -0.37 -1.29; In -1.39 1.83 -1.00; Zn -1.96 -1.56 0.33; O -0.90 -1.62 1.88; In 0.78 -2.41 0.89; In -0.42 -0.91 -2.61; O 0.16 1.34 -2.52; O 2.01 -1.03 1.93; Zn -1.35 1.30 2.35; O 1.97 2.60 -0.36; Zn 2.44 -1.59 -1.86", "imaginary_wavenumber_cm⁻¹": 1032}, "end": {"hydrogen_is": "a hydroxyl", "hydrogen": [{"nearest_O_Å": 0.993, "next_O_Å": 1.75, "between_those_O_Å": 2.69, "nearest_O's_metals": "In at 2.22 Å (6 O), In at 2.25 Å (6 O), Zn at 2.32 Å (5 O), In at 2.62 Å (6 O)", "Bader_charge_e": 0.6}]}, "end_over_the_start_eV": {"r²SCAN": 0.48, "HSE06": 0.43, "DD-PBE0": 0.43, "HISS": 0.39, "HSE06, relaxed": 0.42}, "barrier_eV": {"r²SCAN": 0.64, "HSE06": 0.65, "DD-PBE0": 0.66, "HISS": 0.69, "HSE06, relaxed": 0.64}, "barrier's_range_across_methods": {"eV": 0.05, "percent_of_their_mean": 8}, "zero-point_change_eV": -0.13, "rates": {"100 °C": {"prefactor_THz": 1000.0, "log10_of_the_rate_per_second": {"r²SCAN": 6.3, "HSE06": 6.3, "DD-PBE0": 6.1, "HISS": 5.7, "HSE06, relaxed": 6.4}, "range_in_decades": 0.7, "H's_rate_over_D's": 2.8}, "250 °C": {"prefactor_THz": 360.0, "log10_of_the_rate_per_second": {"r²SCAN": 8.3, "HSE06": 8.3, "DD-PBE0": 8.2, "HISS": 7.9, "HSE06, relaxed": 8.4}, "range_in_decades": 0.5, "H's_rate_over_D's": 2.2}, "400 °C": {"prefactor_THz": 220.0, "log10_of_the_rate_per_second": {"r²SCAN": 9.5, "HSE06": 9.5, "DD-PBE0": 9.4, "HISS": 9.2, "HSE06, relaxed": 9.5}, "range_in_decades": 0.4, "H's_rate_over_D's": 1.9}}}, {"hop": "the proton moves to another O", "saddles_on_the_way": 2, "at_the_highest": "H turns on its O", "H_moves_Å": [3.81], "film's_change": {"furthest_move": "O by 0.58 Å", "move_over_0.5_Å": "1 O", "bonds_broken": "2 In–O", "bonds_made": "1 Zn–O"}, "saddle": {"its_unstable_mode_moves_most": "H", "hydrogen": [{"nearest_O_Å": 0.959, "next_O_Å": 2.19, "between_those_O_Å": 3.06, "nearest_O's_metals": "Zn at 1.95 Å (4 O), In at 2.13 Å (7 O)", "Bader_charge_e": 0.54}], "atoms_within_3.5_Å_of_the_moving_H_xyz": "H 0.00 0.00 0.00; O -0.90 0.15 -0.30; O 1.66 0.49 1.35; In 2.01 -0.72 -0.84; Zn -1.92 0.32 1.35; O 1.69 1.34 -1.61; In -1.66 0.73 -2.21; In 0.58 2.25 1.69; O 1.79 -2.22 0.62; O 0.66 -2.02 -2.00; O -0.77 -0.57 2.84; O -1.08 -2.74 0.62; In 1.36 -1.09 2.84; O -1.54 2.10 2.12; O 0.29 3.35 0.01; Al 0.76 2.92 -1.63; O -2.66 2.13 -0.64; Zn -2.13 -2.58 -0.90", "imaginary_wavenumber_cm⁻¹": 475}, "end": {"hydrogen_is": "a hydroxyl", "hydrogen": [{"nearest_O_Å": 0.995, "next_O_Å": 1.71, "between_those_O_Å": 2.69, "nearest_O's_metals": "Al at 1.81 Å (4 O), In at 2.12 Å (5 O)", "Bader_charge_e": 0.64}]}, "end_over_the_start_eV": {"r²SCAN": 0.42, "HSE06": 0.33, "DD-PBE0": 0.32, "HISS": 0.28, "HSE06, relaxed": 0.28}, "barrier_eV": {"r²SCAN": 0.82, "HSE06": 0.8, "DD-PBE0": 0.79, "HISS": 0.76, "HSE06, relaxed": 0.8}, "barrier's_range_across_methods": {"eV": 0.06, "percent_of_their_mean": 8}, "zero-point_change_eV": -0.03, "other_saddles_that_slow_it": [{"over_r²SCAN's_highest_eV": {"r²SCAN": -0.01, "HSE06": -0.03, "DD-PBE0": -0.02, "HISS": 0.02}, "imaginary_wavenumber_cm⁻¹": 736, "zero-point_change_eV": -0.09, "prefactor_THz": {"100 °C": 200.0, "250 °C": 83.0, "400 °C": 52.0}}], "rates": {"100 °C": {"prefactor_THz": 54.0, "log10_of_the_rate_per_second": {"r²SCAN": 2.6, "HSE06": 2.9, "DD-PBE0": 3.0, "HISS": 3.3, "HSE06, relaxed": 2.9}, "range_in_decades": 0.7, "H's_rate_over_D's": 1.8}, "250 °C": {"prefactor_THz": 54.0, "log10_of_the_rate_per_second": {"r²SCAN": 5.6, "HSE06": 5.9, "DD-PBE0": 6.0, "HISS": 6.1, "HSE06, relaxed": 5.9}, "range_in_decades": 0.5, "H's_rate_over_D's": 1.7}, "400 °C": {"prefactor_THz": 56.0, "log10_of_the_rate_per_second": {"r²SCAN": 7.3, "HSE06": 7.6, "DD-PBE0": 7.6, "HISS": 7.7, "HSE06, relaxed": 7.6}, "range_in_decades": 0.3, "H's_rate_over_D's": 1.6}}, "notes": ["Its rates, and H's over D's (in r²SCAN), count the other saddle given too, while the barrier and the prefactor beside them are those of r²SCAN's highest alone. A height over it is from single points at both saddles, as the search left them, with spin tested only at a narrow gap. Relaxed HSE06 takes HSE06's."]}], "notes": ["It also shifts to and from a neighbouring place, over less than 0.2 eV and with too low a barrier back to count as a hop."]}, {"charge": "−1", "start": {"hydrogen_is": "H on metal", "hydrogen": [{"nearest_O_Å": 2.312, "its_metals": "In at 1.82 Å (5 O), In at 1.90 Å (5 O)", "Bader_charge_e": -0.46}]}, "search": "22 relaxations at neighbouring places, 11 NEBs and 15 saddles", "ionising": "It can give electrons to the conduction band, as it becomes a hydroxyl. In r²SCAN the lowest such way found has its top 0.98 eV over the start. That is only an upper bound, and has no rate, since the band lies well over its true edge at this k-point.", "hops": [{"hop": "H moves among the metals", "saddles_on_the_way": 1, "H_moves_Å": [3.0], "film's_change": {"furthest_move": "O by 0.56 Å", "move_over_0.5_Å": "2 O", "bonds_broken": "1 In–O", "bonds_made": "2 In–O and 2 Zn–O"}, "saddle": {"its_unstable_mode_moves_most": "H", "hydrogen": [{"nearest_O_Å": 2.285, "its_metals": "Zn at 1.72 Å (3 O), In at 1.86 Å (5 O), In at 2.10 Å (5 O)", "Bader_charge_e": -0.47}], "atoms_within_3.5_Å_of_the_moving_H_xyz": "H 0.00 0.00 0.00; Zn -0.18 0.57 1.61; In -0.64 -1.56 -0.78; In 0.49 1.61 -1.25; O -0.44 -0.07 -2.24; O -0.37 -1.40 1.83; O 1.87 1.39 0.33; O -0.76 2.29 0.77; In 2.99 -0.35 0.04; O -2.58 -1.69 -0.03; O 0.74 -3.10 -0.59; O 2.40 -0.73 2.11; O 2.80 -0.51 -2.04", "imaginary_wavenumber_cm⁻¹": 115}, "end": {"hydrogen_is": "H on metal", "hydrogen": [{"nearest_O_Å": 2.317, "its_metals": "Zn at 1.78 Å (4 O), In at 2.04 Å (5 O), In at 2.32 Å (5 O)", "Bader_charge_e": -0.49}]}, "end_over_the_start_eV": {"r²SCAN": 0.1, "HSE06": 0.13, "DD-PBE0": 0.14, "HISS": 0.23, "HSE06, relaxed": 0.13}, "barrier_eV": {"r²SCAN": 0.4, "HSE06": 0.44, "DD-PBE0": 0.45, "HISS": 0.53, "HSE06, relaxed": 0.45}, "barrier's_range_across_methods": {"eV": 0.13, "percent_of_their_mean": 29}, "zero-point_change_eV": -0.01, "rates": {"100 °C": {"prefactor_THz": 8.0, "log10_of_the_rate_per_second": {"r²SCAN": 7.5, "HSE06": 7.0, "DD-PBE0": 6.8, "HISS": 5.8, "HSE06, relaxed": 6.8}, "range_in_decades": 1.8, "H's_rate_over_D's": 1.1}, "250 °C": {"prefactor_THz": 8.5, "log10_of_the_rate_per_second": {"r²SCAN": 9.1, "HSE06": 8.7, "DD-PBE0": 8.6, "HISS": 7.8, "HSE06, relaxed": 8.6}, "range_in_decades": 1.3, "H's_rate_over_D's": 1.1}, "400 °C": {"prefactor_THz": 8.8, "log10_of_the_rate_per_second": {"r²SCAN": 10.0, "HSE06": 9.7, "DD-PBE0": 9.6, "HISS": 9.0, "HSE06, relaxed": 9.6}, "range_in_decades": 1.0, "H's_rate_over_D's": 1.1}}}, {"hop": "H moves among the metals", "saddles_on_the_way": 1, "H_moves_Å": [2.96], "film's_change": {"furthest_move": "O by 1.14 Å", "move_over_0.5_Å": "1 O", "bonds_broken": "1 Zn–O", "bonds_made": "1 In–O"}, "saddle": {"its_unstable_mode_moves_most": "H", "hydrogen": [{"nearest_O_Å": 2.202, "its_metals": "In at 1.72 Å (4 O), Zn at 1.74 Å (4 O), Zn at 2.19 Å (4 O)", "Bader_charge_e": -0.36}], "atoms_within_3.5_Å_of_the_moving_H_xyz": "H 0.00 0.00 0.00; In -0.04 1.43 0.95; Zn -0.20 -1.66 0.48; Zn -0.27 0.01 -2.17; O -0.50 1.72 -1.28; O 1.18 -0.96 1.68; O -0.13 -1.81 -1.52; O -2.18 -1.39 0.33; O 2.92 0.03 -1.25; In 2.95 -1.05 0.57; O -0.47 1.12 3.07; O 1.70 2.77 0.69; Zn 2.68 1.93 -0.87", "imaginary_wavenumber_cm⁻¹": 272}, "end": {"hydrogen_is": "H on metal", "hydrogen": [{"nearest_O_Å": 2.209, "its_metals": "Zn at 1.70 Å (4 O), In at 1.88 Å (5 O)", "Bader_charge_e": -0.43}]}, "end_over_the_start_eV": {"r²SCAN": 1.0, "HSE06": 1.1, "DD-PBE0": 1.13, "HISS": 1.27, "HSE06, relaxed": 1.11}, "barrier_eV": {"r²SCAN": 1.23, "HSE06": 1.26, "DD-PBE0": 1.27, "HISS": 1.35, "HSE06, relaxed": 1.26}, "barrier's_range_across_methods": {"eV": 0.13, "percent_of_their_mean": 10}, "zero-point_change_eV": -0.01, "rates": {"100 °C": {"prefactor_THz": 11.0, "log10_of_the_rate_per_second": {"r²SCAN": -3.5, "HSE06": -3.9, "DD-PBE0": -4.1, "HISS": -5.2, "HSE06, relaxed": -3.9}, "range_in_decades": 1.7, "H's_rate_over_D's": 1.2}, "250 °C": {"prefactor_THz": 12.0, "log10_of_the_rate_per_second": {"r²SCAN": 1.3, "HSE06": 1.0, "DD-PBE0": 0.8, "HISS": 0.0, "HSE06, relaxed": 1.0}, "range_in_decades": 1.2, "H's_rate_over_D's": 1.2}, "400 °C": {"prefactor_THz": 12.0, "log10_of_the_rate_per_second": {"r²SCAN": 3.9, "HSE06": 3.7, "DD-PBE0": 3.6, "HISS": 2.9, "HSE06, relaxed": 3.7}, "range_in_decades": 1.0, "H's_rate_over_D's": 1.2}}}]}], "note_on_the_runs": "A run of rough relaxations has up to four, with the time of all and the steps of the longest.", "run_times": ["rough r²SCAN relaxations of a search, in our DFT code, 16 runs (155 atoms): 216 to 1,122 s each on 4 vCPUs (AMD EPYC, Intel Xeon).", "rough r²SCAN bands, with their saddles and descents, in our DFT code, 63 runs (155 atoms): 336 to 6,200 s each on 4 vCPUs (AMD EPYC, Intel Xeon).", "r²SCAN saddle search and single point, in our DFT code, 6 runs (155 atoms): 251 to 997 s each on 8 vCPUs (AMD EPYC, Intel Xeon).", "single points in HSE06, DD-PBE0, HISS, with the search for lower states, in our DFT code, 10 runs (155 atoms): 38 to 83 s each on one H100.", "HSE06 saddle search and single point, in our DFT code, 5 runs (155 atoms): 26 to 31 s each on one H100.", "r²SCAN relaxation and single point, in our DFT code, 5 runs (155 atoms): 189 to 590 s each on 8 vCPUs (AMD EPYC, Intel Xeon).", "HSE06 relaxation and single point, in our DFT code, 5 runs (155 atoms): 20 to 41 s each on one H100.", "the whole cell's rough r²SCAN force constants, by finite differences, in our DFT code, 11 runs (155 atoms): 150 to 247 s each on one H100.", "single points in r²SCAN, HSE06, DD-PBE0, HISS, with the search for lower states, in our DFT code, 6 runs (155 atoms): 53 to 72 s each on one H100."]}